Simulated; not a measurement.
{"formula": "V2Se9", "space_group": "C2/c", "property": "infrared spectrum", "method": {"name": "r²SCAN+rVV10, from the harmonic vibrations at Γ and the Born charges, with those charges from Berry phases, and with the electronic permittivity in PBEsol+U (U = 2.4 eV on V)", "program": "dft", "known_error": "In our tests of r²SCAN on 200 measured infrared and Raman lines of 41 crystals, half of the frequencies were within 1.6% and nine in ten within 7%, soft ones worst, but no intensity was compared with a measurement; none of those tests was on a magnet."}, "notes": ["By symmetry, the optical modes are 16Ag + 17Bg, seen in Raman spectra alone; and 15Au + 15Bu, seen in infrared spectra alone.", "Only a few kinds of bond are examined in naming a mode's motion, so it may also stretch others.", "The lines are at their harmonic, transverse frequencies. Stability away from Γ wasn't calculated. Intensities are areas, averaged over directions and for a mole of the formula as it's written. A relative one has the largest as 100, and is null where symmetry forbids the line. Brackets give the direction of the field that is absorbed. Only the main shares of the kinetic energy are given.", "The remaining notes are on the crystal's structure and ground state.", "Without a U, the gap in r²SCAN+rVV10 of a compound with moments on an open d shell can be several times too narrow.", "r²SCAN+rVV10 can choose the wrong magnetic order, or give one to a crystal that really has none."], "caution": "Some of these results are doubtful; see the notes after them.", "values": {"infrared_active_lines": 30, "strongest_line_cm-1": 87, "its_intensity_km_per_mol": 146, "total_intensity_km_per_mol": 589, "highest_polar_longitudinal_frequency_cm-1": 345, "lines": [{"frequency_cm-1": 18, "symmetry": "Bg", "relative_intensity": null, "raman_active": true, "kinetic_energy": "Se 100%"}, {"frequency_cm-1": 38, "symmetry": "Au (∥ b)", "relative_intensity": 0, "raman_active": false, "kinetic_energy": "Se 93%"}, {"frequency_cm-1": 46, "symmetry": "Bu (⊥ b)", "relative_intensity": 19, "raman_active": false, "kinetic_energy": "Se 91%"}, {"frequency_cm-1": 51, "symmetry": "Bg", "relative_intensity": null, "raman_active": true, "kinetic_energy": "Se 94%"}, {"frequency_cm-1": 51, "symmetry": "Ag", "relative_intensity": null, "raman_active": true, "kinetic_energy": "Se 93%"}, {"frequency_cm-1": 62, "symmetry": "Ag", "relative_intensity": null, "raman_active": true, "kinetic_energy": "Se 100%"}, {"frequency_cm-1": 62, "symmetry": "Bu (⊥ b)", "relative_intensity": 6, "raman_active": false, "kinetic_energy": "Se 99%"}, {"frequency_cm-1": 75, "symmetry": "Bg", "relative_intensity": null, "raman_active": true, "kinetic_energy": "Se 97%"}, {"frequency_cm-1": 84, "symmetry": "Bg", "relative_intensity": null, "raman_active": true, "kinetic_energy": "Se 89%"}, {"frequency_cm-1": 87, "symmetry": "Bu (⊥ b)", "relative_intensity": 100, "raman_active": false, "kinetic_energy": "Se 94%", "motion": "stretches Se–Se"}, {"frequency_cm-1": 91, "symmetry": "Au (∥ b)", "relative_intensity": 0, "raman_active": false, "kinetic_energy": "Se 94%"}, {"frequency_cm-1": 95, "symmetry": "Bu (⊥ b)", "relative_intensity": 63, "raman_active": false, "kinetic_energy": "Se 100%"}, {"frequency_cm-1": 96, "symmetry": "Bg", "relative_intensity": null, "raman_active": true, "kinetic_energy": "Se 96%"}, {"frequency_cm-1": 97, "symmetry": "Ag", "relative_intensity": null, "raman_active": true, "kinetic_energy": "Se 96%"}, {"frequency_cm-1": 105, "symmetry": "Au (∥ b)", "relative_intensity": 1, "raman_active": false, "kinetic_energy": "Se 97%"}, {"frequency_cm-1": 108, "symmetry": "Ag", "relative_intensity": null, "raman_active": true, "kinetic_energy": "Se 95%"}, {"frequency_cm-1": 108, "symmetry": "Bg", "relative_intensity": null, "raman_active": true, "kinetic_energy": "Se 94%"}, {"frequency_cm-1": 113, "symmetry": "Au (∥ b)", "relative_intensity": 0, "raman_active": false, "kinetic_energy": "Se 94%"}, {"frequency_cm-1": 117, "symmetry": "Bu (⊥ b)", "relative_intensity": 17, "raman_active": false, "kinetic_energy": "Se 99%"}, {"frequency_cm-1": 117, "symmetry": "Au (∥ b)", "relative_intensity": 0, "raman_active": false, "kinetic_energy": "Se 96%"}, {"frequency_cm-1": 119, "symmetry": "Bg", "relative_intensity": null, "raman_active": true, "kinetic_energy": "Se 99%"}, {"frequency_cm-1": 120, "symmetry": "Bu (⊥ b)", "relative_intensity": 6, "raman_active": false, "kinetic_energy": "Se 95%"}, {"frequency_cm-1": 122, "symmetry": "Ag", "relative_intensity": null, "raman_active": true, "kinetic_energy": "Se 95%"}, {"frequency_cm-1": 125, "symmetry": "Bg", "relative_intensity": null, "raman_active": true, "kinetic_energy": "Se 99%"}, {"frequency_cm-1": 126, "symmetry": "Ag", "relative_intensity": null, "raman_active": true, "kinetic_energy": "Se 99%"}, {"frequency_cm-1": 131, "symmetry": "Au (∥ b)", "relative_intensity": 0, "raman_active": false, "kinetic_energy": "Se 100%"}, {"frequency_cm-1": 136, "symmetry": "Ag", "relative_intensity": null, "raman_active": true, "kinetic_energy": "Se 97%"}, {"frequency_cm-1": 137, "symmetry": "Bu (⊥ b)", "relative_intensity": 3, "raman_active": false, "kinetic_energy": "Se 100%"}, {"frequency_cm-1": 138, "symmetry": "Au (∥ b)", "relative_intensity": 0, "raman_active": false, "kinetic_energy": "Se 98%"}, {"frequency_cm-1": 141, "symmetry": "Bg", "relative_intensity": null, "raman_active": true, "kinetic_energy": "Se 100%"}, {"frequency_cm-1": 142, "symmetry": "Bu (⊥ b)", "relative_intensity": 9, "raman_active": false, "kinetic_energy": "Se 99%"}, {"frequency_cm-1": 146, "symmetry": "Ag", "relative_intensity": null, "raman_active": true, "kinetic_energy": "Se 100%"}, {"frequency_cm-1": 146, "symmetry": "Bg", "relative_intensity": null, "raman_active": true, "kinetic_energy": "Se 98%"}, {"frequency_cm-1": 147, "symmetry": "Au (∥ b)", "relative_intensity": 4, "raman_active": false, "kinetic_energy": "Se 100%"}, {"frequency_cm-1": 147, "symmetry": "Bg", "relative_intensity": null, "raman_active": true, "kinetic_energy": "Se 98%"}, {"frequency_cm-1": 148, "symmetry": "Bu (⊥ b)", "relative_intensity": 2, "raman_active": false, "kinetic_energy": "Se 100%"}, {"frequency_cm-1": 153, "symmetry": "Ag", "relative_intensity": null, "raman_active": true, "kinetic_energy": "Se 98%"}, {"frequency_cm-1": 157, "symmetry": "Bg", "relative_intensity": null, "raman_active": true, "kinetic_energy": "Se 100%"}, {"frequency_cm-1": 164, "symmetry": "Bu (⊥ b)", "relative_intensity": 4, "raman_active": false, "kinetic_energy": "Se 100%"}, {"frequency_cm-1": 175, "symmetry": "Ag", "relative_intensity": null, "raman_active": true, "kinetic_energy": "Se 98%"}, {"frequency_cm-1": 178, "symmetry": "Au (∥ b)", "relative_intensity": 4, "raman_active": false, "kinetic_energy": "Se 99%"}, {"frequency_cm-1": 179, "symmetry": "Ag", "relative_intensity": null, "raman_active": true, "kinetic_energy": "Se 97%"}, {"frequency_cm-1": 183, "symmetry": "Au (∥ b)", "relative_intensity": 7, "raman_active": false, "kinetic_energy": "Se 99%"}, {"frequency_cm-1": 262, "symmetry": "Bg", "relative_intensity": null, "raman_active": true, "kinetic_energy": "Se 55%, V 45%"}, {"frequency_cm-1": 262, "symmetry": "Ag", "relative_intensity": null, "raman_active": true, "kinetic_energy": "Se 63%, V 37%", "motion": "stretches Se–Se"}, {"frequency_cm-1": 266, "symmetry": "Au (∥ b)", "relative_intensity": 7, "raman_active": false, "kinetic_energy": "Se 85%, V 15%", "motion": "stretches Se–Se"}, {"frequency_cm-1": 269, "symmetry": "Bu (⊥ b)", "relative_intensity": 1, "raman_active": false, "kinetic_energy": "Se 91%", "motion": "stretches Se–Se"}, {"frequency_cm-1": 273, "symmetry": "Bg", "relative_intensity": null, "raman_active": true, "kinetic_energy": "Se 52%, V 48%"}, {"frequency_cm-1": 283, "symmetry": "Ag", "relative_intensity": null, "raman_active": true, "kinetic_energy": "V 53%, Se 47%"}, {"frequency_cm-1": 289, "symmetry": "Bu (⊥ b)", "relative_intensity": 52, "raman_active": false, "kinetic_energy": "V 78%, Se 22%"}, {"frequency_cm-1": 293, "symmetry": "Au (∥ b)", "relative_intensity": 0, "raman_active": false, "kinetic_energy": "V 52%, Se 48%"}, {"frequency_cm-1": 294, "symmetry": "Bu (⊥ b)", "relative_intensity": 12, "raman_active": false, "kinetic_energy": "Se 58%, V 42%", "motion": "stretches Se–Se"}, {"frequency_cm-1": 299, "symmetry": "Au (∥ b)", "relative_intensity": 3, "raman_active": false, "kinetic_energy": "V 65%, Se 35%"}, {"frequency_cm-1": 311, "symmetry": "Ag", "relative_intensity": null, "raman_active": true, "kinetic_energy": "V 67%, Se 33%"}, {"frequency_cm-1": 313, "symmetry": "Bg", "relative_intensity": null, "raman_active": true, "kinetic_energy": "V 87%"}, {"frequency_cm-1": 316, "symmetry": "Ag", "relative_intensity": null, "raman_active": true, "kinetic_energy": "V 79%, Se 21%"}, {"frequency_cm-1": 320, "symmetry": "Bg", "relative_intensity": null, "raman_active": true, "kinetic_energy": "V 58%, Se 42%"}, {"frequency_cm-1": 321, "symmetry": "Bu (⊥ b)", "relative_intensity": 65, "raman_active": false, "kinetic_energy": "V 76%, Se 24%"}, {"frequency_cm-1": 324, "symmetry": "Au (∥ b)", "relative_intensity": 2, "raman_active": false, "kinetic_energy": "V 77%, Se 23%"}, {"frequency_cm-1": 329, "symmetry": "Bg", "relative_intensity": null, "raman_active": true, "kinetic_energy": "Se 74%, V 26%", "motion": "stretches Se–Se"}, {"frequency_cm-1": 333, "symmetry": "Ag", "relative_intensity": null, "raman_active": true, "kinetic_energy": "Se 69%, V 31%", "motion": "stretches Se–Se"}, {"frequency_cm-1": 344, "symmetry": "Au (∥ b)", "relative_intensity": 12, "raman_active": false, "kinetic_energy": "Se 54%, V 46%"}, {"frequency_cm-1": 345, "symmetry": "Bu (⊥ b)", "relative_intensity": 3, "raman_active": false, "kinetic_energy": "Se 54%, V 46%"}]}, "structure": {"cell": {"a": 10.705, "b": 12.461, "c": 8.145, "beta": 94.73}, "sites": [["V", "8f", 0.1261, 0.2328, 0.4117], ["Se", "4e", 0, 0.0852, 0.25], ["Se", "8f", 0.0599, 0.1512, 0.9608], ["Se", "8f", 0.1011, 0.3108, 0.1093], ["Se", "8f", 0.1658, 0.341, 0.6761], ["Se", "8f", 0.2396, 0.4139, 0.4441]], "relaxed_in": "r²SCAN+rVV10", "starting_structure": "a calculated one from the Materials Project"}, "ground_state": {"method": "r²SCAN+rVV10", "program": "dft", "energy_above_hull_meV_per_atom": 0, "magnetic_order": "antiferromagnetic"}, "notes_on_the_results": {"notes": ["HSE06 gave no electronic permittivity. One of its runs stopped before its end. So PBEsol stood in for HSE06, with a U of 2.4 eV on V. In our tests PBEsol+U's value was 8 to 34% above HSE06's in seven magnets, and 81% in one with a narrow gap, so it doesn't compare well with another crystal's in HSE06.", "The Born charges, as means over directions and each element's atoms, are 0.81 for V and −0.18 for Se. A line's dipole needn't follow from the mean Born charges, since their principal values run from 0.10 to 1.97 for V and from −2.42 to 3.57 for Se.", "The lowest vibration at Γ, at 18 cm⁻¹, is too near zero to tell whether the crystal would distort."]}, "run_times": {"this_property": ["r²SCAN+rVV10 finite-difference Γ-point phonons with their ground state (44 atoms, 24 k-points, spin-polarised): 5.5 h on 16 vCPUs (AMD EPYC).", "r²SCAN+rVV10 single point with Berry-phase polarisation, 67 runs (44 atoms, 60 k-points, spin-polarised): 12 to 47 min each on 32 vCPUs, summing to 27 h.", "HSE06 single point, unfinished (44 atoms, 12 k-points, spin-polarised): 5.0 h on 16 vCPUs (AMD EPYC).", "PBEsol+U single point, 3 runs (44 atoms, spin-polarised): from 44 s (12 k-points) to 5.6 min (45 k-points) on 16 vCPUs (AMD EPYC), summing to 7.5 min.", "PBEsol+U search for the lowest filling of the orbitals (44 atoms, 4 k-points, spin-polarised, light settings): 73 s on 4 vCPUs (AMD EPYC).", "PBEsol+U single point with band energies, 2 runs (44 atoms, 45 k-points, spin-polarised): 6.3 min (bands at 33 k-points) and 10 min (bands at 77 k-points) on 16 vCPUs (AMD EPYC).", "PBEsol+U DFPT permittivity and Born charges with their ground state (44 atoms, 24 k-points, spin-polarised): 5.2 h on 32 vCPUs (Intel Xeon).", "Together these used 1212 vCPU-hours."]}}